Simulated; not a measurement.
{"formula": "RbSb2Cl7", "space_group": "P-1", "property": "relaxed structure and formation energy", "method": {"name": "r²SCAN+rVV10", "program": "dft"}, "notes": ["A learned potential took the relaxation's first steps, and DFT finished it. No distortion of lower symmetry was looked for, except any that an order of spins or orbitals brings, so the crystal may be unstable against one.", "The values with spin–orbit coupling rest on a further run, with no atom moved. All the others leave it out.", "The hull is built from a list of measured and predicted phases of these elements, in the same method. Most of those were relaxed by a learned potential and then loosely by DFT, which in a few left the potential's cell as it was.", "A label such as Sb1 counts that element's sites, in the structure's order.", "The formation energy is relative to bcc Rb, rhombohedral Sb and Cl₂ molecules.", "Our list of phases has no other structure of this formula, so none was compared.", "The gap of a halide in r²SCAN+rVV10 is typically 25 to 35% too narrow, by our tests."], "values": {"formation_energy_eV_per_atom": -1.367, "energy_above_hull_meV_per_atom": 0, "cohesive_energy_eV_per_atom": 2.93, "band_gap_eV": 3.61, "gap_is_direct": false, "least_direct_gap_eV": 3.7, "density_g_per_cm3": 3.24, "volume_Å3_per_atom": 29.61, "magnetic_order": "none", "formation_energy_with_spin_orbit_eV_per_atom": -1.36, "band_gap_with_spin_orbit_eV": 3.52, "least_direct_gap_with_spin_orbit_eV": 3.62, "dimensions_of_bonding": 3, "is_polar": false, "nearest_neighbours_Å": {"Sb–Cl": 2.42, "Rb–Cl": 3.32}, "neighbours": {"Rb": "10 Cl at 3.32 to 3.76 Å [1 more Cl at 4.24 Å]", "Sb1": "6 Cl (3 at 2.42 to 2.51 and 3 at 2.88 to 3.10 Å) [1 more Cl at 3.65 Å]", "Sb2": "6 Cl (4 at 2.42 to 2.68 and 2 at 3.16 to 3.19 Å) [1 more Cl at 3.59 Å]", "Cl1": "1 Sb at 2.42 Å and 1 Rb at 3.48 Å", "Cl2": "2 Sb at 2.51 and 3.10 Å and 2 Rb at 3.38 and 3.41 Å", "Cl3, Cl5 and Cl6": "2 Sb (1 at 2.42 to 2.58 and 1 at 3.00 to 3.19 Å) and 1 Rb at 3.32 to 3.70 Å", "Cl4": "2 Sb at 2.68 and 2.88 Å (115° apart) and 1 Rb at 3.32 Å", "Cl7": "1 Sb at 2.45 Å and 3 Rb (1 at 3.38, 1 at 3.66 and 1 at 3.76 Å)"}, "lowest_mixture_of_other_formulas": [{"formula": "RbSb4Cl13", "space_group": "I-4", "share_of_atoms": 0.771, "formation_energy_eV_per_atom": -1.25, "structure_is_by_analogy": true}, {"formula": "Rb2SbCl5", "space_group": "P2_1/c", "share_of_atoms": 0.229, "formation_energy_eV_per_atom": -1.751, "structure_is_by_analogy": true}], "energy_above_that_mixture_meV_per_atom": -3}, "structure": {"cell": {"a": 6.873, "b": 8.956, "c": 10.58, "alpha": 76.93, "beta": 74.68, "gamma": 72.79}, "sites": [["Rb", "2i", 0.0839, 0.1761, 0.1449], ["Sb", "2i", 0.292, 0.6405, 0.1565], ["Sb", "2i", 0.4697, 0.2554, 0.5031], ["Cl", "2i", 0.083, 0.2563, 0.8075], ["Cl", "2i", 0.255, 0.5007, 0.9866], ["Cl", "2i", 0.2103, 0.3504, 0.3464], ["Cl", "2i", 0.2477, 0.8431, 0.344], ["Cl", "2i", 0.3145, 0.945, 0.6302], ["Cl", "2i", 0.3271, 0.5651, 0.6384], ["Cl", "2i", 0.3405, 0.8667, 0.982]], "relaxed_in": "r²SCAN+rVV10", "before_relaxation": {"source": "a guess, made by putting other elements into another crystal's structure, and relaxing or resizing it with learned potentials", "space_group": "P-1", "cell": {"a": 7.126, "b": 9.03, "c": 10.815, "alpha": 76.6, "beta": 75.22, "gamma": 72.58}, "sites": [["Rb", "2i", 0.0722, 0.1777, 0.1435], ["Sb", "2i", 0.3017, 0.6386, 0.1515], ["Sb", "2i", 0.4804, 0.2506, 0.4998], ["Cl", "2i", 0.0608, 0.2715, 0.7986], ["Cl", "2i", 0.2582, 0.4967, 0.9878], ["Cl", "2i", 0.2608, 0.327, 0.3294], ["Cl", "2i", 0.2809, 0.8423, 0.3221], ["Cl", "2i", 0.2893, 0.9582, 0.6114], ["Cl", "2i", 0.3177, 0.5726, 0.6305], ["Cl", "2i", 0.3254, 0.8662, 0.9791]]}}, "notes_on_the_results": {"notes": ["Through its 6 Cl, Sb1 shares an edge with 1 Sb, and corners with 2 Sb (Sb–Cl–Sb 110 to 115°). Through its 6 Cl, Sb2 shares edges with 2 Sb, and corners with 2 Sb (Sb–Cl–Sb 110 to 115°). That count leaves out Rb.", "No moments survive from a start with parallel spins.", "The band gap is indirect, from the zone-boundary point k = (0.5, 0.5, 0.5) to the zone-boundary point k = (0.5, 0, 0). The least direct gap lies at the zone-boundary point k = (0.5, 0.5, 0.5). Here k is in the reciprocal axes of the conventional cell."], "on_the_method": {"known_error": "On compounds with a large volume per atom in our tests, it missed measured formation enthalpies by 0.06 eV per atom and volumes by 1.7% on average. Its competing phases and elements may have used any of our builds. Put on one zero, their energies agreed within 0.13 meV per atom in nine of ten, but about one magnetic run in fifty ended in another state."}}, "run_times": {"relaxation_and_ground_state": ["The learned potential PET-MAD, first guess at the structure, which DFT may not use (20 atoms): 13 s on 4 vCPUs (Intel Xeon).", "r²SCAN+rVV10 single point, 2 runs (20 atoms): 7 s (18 k-points, spin-polarised) and 13 s (72 k-points) on 16 vCPUs (AMD EPYC).", "r²SCAN+rVV10 single point (20 atoms, 12 k-points): 28 s on 4 vCPUs (Intel Xeon).", "r²SCAN+rVV10 relaxation (20 atoms, 18 k-points, 9 steps): 13 s on 16 vCPUs (AMD EPYC).", "r²SCAN+rVV10 single point with band energies, 3 runs (20 atoms, 18 k-points): from 5 s (bands at 15 k-points) to 29 s (bands at 77 k-points) on 16 vCPUs, summing to 47 s.", "r²SCAN+rVV10+SOC single point with band energies (20 atoms, 12 k-points, bands at 14 k-points): 19 s on 16 vCPUs (AMD EPYC).", "Together these used 29 vCPU-minutes."]}}